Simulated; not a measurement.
{"material": "amorphous Ca₂Sc₂O₅ on GaN", "family": "amorphous insulators on GaN and silicon carbide", "design": {"channel": "GaN", "host": "Ca", "guest": "Sc", "share": 0.5, "nitrogen": 0}, "what": "one cell of amorphous Ca₂Sc₂O₅", "formula": "Ca24Sc24O60", "method": "Quenched from the melt with the learned potential PET-MAD, which also gave the vibrations, and relaxed with its cell in r²SCAN (our DFT code). The gap with vibrations is from one snapshot, so its difference from the gap at rest is noisy. A gap is at Γ. It passes over one filled level for every 20 anions, and up to as many empty ones that are spread over fewer than ten atoms. Our DFT code is version 0.2.0, and VASP is version 6.6.1, in our patched build r10. PET-MAD gives forces in two ways, as the gradient of its energy and by a quicker direct prediction, which needn't agree with it. This cell was quenched with the gradient, and the glasses in the method's own check against measurements with the direct forces. The optical permittivity is from r²SCAN in VASP.", "check_against_measurements": {"summary": "Barriers for holes were compared with 18 photoemission values from three groups, mostly of simple oxides on GaN. A change of insulator within one group's values was 0.63 eV off, against 1.03 eV for predicting no change, but among the metal oxides alone it was hardly better than predicting no change. Barriers for electrons failed the same check (1.6 eV off, no better than no change), and oxynitrides, the interface's own dipole and the other properties are unchecked.", "properties": {"barrier for holes": {"bar": "missed, with an error in a change of 0.63 eV, where 0.5 was allowed and predicting no change gives 1.03", "least_change_taken_as_resolved": "0.65 eV"}}, "failed": {"barrier for electrons": "an error in a change of 1.63 eV, against a bar of 0.50 and 1.60 for predicting no change"}}, "known_limit": "Against 12 measured cases on GaN and SiC, ten of this method's conduction edges were within about 0.8 eV, as often high as low. MgO's was about 3 eV too low, and that of an oxide of Al and Ti 1.5 eV too high. So a change in the barrier for electrons between insulators was no better than predicting none.", "caveats": ["By our own rule, a cell is partly crystallised if its cations' strongest Bragg peak is over half a perfect crystal's. Glassy ones have 0.15 to 0.4 of it, and some lie between.", "The hybrid's gaps of these glasses can miss those of real films by about 2 eV either way. Silica's is 9.9 eV against a measured 8.9 (Afanas'ev and Stesmans, 2000), and MgO's barriers on GaN are 2.3 eV for holes and 0.1 for electrons, against a measured 1.2 and 2.8 (Supardan and colleagues, 2019)."], "quench_ps": 13.8, "partly_crystallised": false, "density_g_cm3": 3.124, "optical_permittivity_zz": 3.519, "gap_ev": {"r2scan": 3.779, "hse06": 4.79, "dielectric_dependent_pbe0": 5.827, "dielectric_dependent_pbe0_with_vibrations": 5.735}, "cations": {"Ca": {"anions_around": 5.5, "median_bond_angstrom": 2.347}, "Sc": {"anions_around": 5.167, "median_bond_angstrom": 2.071}}, "largest_force_left_ev_angstrom": 0.048, "structure_from_learned_potential": {"lattice_angstrom": [[11.696, 0.0, 0.0], [0.0, 11.696, 0.0], [0.0, 0.0, 11.696]], "sites_fractional": [["O", 0.0342, 0.1781, 0.5018], ["Ca", 0.9971, 0.9912, 0.4453], ["O", 0.8709, 0.342, 0.1809], ["O", 0.7916, 0.8069, 0.0528], ["Ca", 0.4234, 0.1574, 0.0278], ["Ca", 0.8162, 0.6175, 0.0707], ["O", 0.5967, 0.436, 0.7484], ["Sc", 0.6239, 0.8492, 0.0354], ["Ca", 0.7672, 0.2362, 0.0548], ["O", 0.6851, 0.2226, 0.8461], ["O", 0.1617, 0.003, 0.351], ["Sc", 0.2749, 0.3825, 0.2357], ["Ca", 0.9269, 0.798, 0.8991], ["Sc", 0.0178, 0.3382, 0.0743], ["O", 0.3664, 0.546, 0.1656], ["O", 0.6489, 0.4912, 0.2049], ["Ca", 0.6878, 0.8327, 0.6394], ["Ca", 0.8226, 0.7251, 0.3862], ["O", 0.1066, 0.4442, 0.1895], ["O", 0.3588, 0.0039, 0.6846], ["O", 0.8089, 0.9038, 0.788], ["O", 0.88, 0.1535, 0.7191], ["O", 0.9156, 0.3093, 0.941], ["O", 0.5679, 0.9973, 0.9569], ["O", 0.2731, 0.7668, 0.6349], ["Ca", 0.1979, 0.4772, 0.5726], ["Sc", 0.1319, 0.5811, 0.0668], ["Sc", 0.166, 0.0867, 0.1903], ["O", 0.4694, 0.6492, 0.3841], ["O", 0.5071, 0.8013, 0.1398], ["O", 0.2902, 0.8352, 0.879], ["O", 0.0391, 0.1689, 0.1103], ["O", 0.01, 0.7995, 0.4037], ["Ca", 0.4392, 0.6786, 0.5772], ["Sc", 0.7044, 0.0473, 0.8625], ["Sc", 0.4387, 0.3865, 0.6593], ["Sc", 0.0227, 0.7314, 0.5824], ["O", 0.8953, 0.5993, 0.2527], ["O", 0.1506, 0.6691, 0.2236], ["O", 0.4049, 0.2847, 0.8482], ["Sc", 0.9192, 0.4891, 0.5491], ["O", 0.0737, 0.6793, 0.7479], ["Ca", 0.2225, 0.1725, 0.453], ["Sc", 0.3144, 0.6341, 0.3009], ["O", 0.9433, 0.4188, 0.3951], ["O", 0.2934, 0.3138, 0.5811], ["O", 0.8205, 0.0628, 0.9926], ["O", 0.0608, 0.5858, 0.4988], ["Sc", 0.5026, 0.4164, 0.1258], ["Ca", 0.6942, 0.2042, 0.6352], ["O", 0.5198, 0.4563, 0.5247], ["Sc", 0.5547, 0.5102, 0.356], ["Ca", 0.4637, 0.9026, 0.8146], ["Ca", 0.3132, 0.1808, 0.7201], ["O", 0.2992, 0.8026, 0.3424], ["O", 0.5645, 0.7469, 0.9073], ["Ca", 0.8909, 0.9609, 0.1396], ["Sc", 0.1365, 0.8313, 0.2912], ["O", 0.018, 0.4102, 0.6725], ["Ca", 0.9764, 0.2411, 0.319], ["O", 0.3887, 0.0798, 0.4547], ["O", 0.2685, 0.0455, 0.0579], ["Sc", 0.5027, 0.0376, 0.5801], ["Sc", 0.6185, 0.5931, 0.8422], ["O", 0.3315, 0.5337, 0.7131], ["O", 0.8625, 0.6607, 0.5803], ["O", 0.4573, 0.3749, 0.296], ["Sc", 0.0605, 0.547, 0.3253], ["Ca", 0.4854, 0.2442, 0.4341], ["O", 0.3475, 0.327, 0.0892], ["O", 0.2516, 0.6195, 0.9497], ["Ca", 0.421, 0.6731, 0.027], ["O", 0.874, 0.0681, 0.3068], ["O", 0.5138, 0.4973, 0.9607], ["O", 0.5018, 0.2266, 0.6311], ["Ca", 0.9999, 0.5238, 0.8428], ["Ca", 0.9945, 0.1246, 0.914], ["Sc", 0.7403, 0.0119, 0.3956], ["Ca", 0.3027, 0.9087, 0.5006], ["Ca", 0.8065, 0.3663, 0.8005], ["Ca", 0.5107, 0.8323, 0.328], ["O", 0.5777, 0.2795, 0.0516], ["O", 0.5094, 0.8656, 0.5358], ["O", 0.09, 0.9145, 0.1471], ["Sc", 0.0219, 0.2345, 0.6578], ["Ca", 0.3024, 0.4304, 0.9251], ["O", 0.2358, 0.5008, 0.3739], ["O", 0.1157, 0.4329, 0.9655], ["Sc", 0.8997, 0.9872, 0.6791], ["O", 0.6172, 0.0096, 0.7118], ["O", 0.7168, 0.5392, 0.4253], ["O", 0.8168, 0.9507, 0.5365], ["O", 0.7018, 0.8663, 0.325], ["Ca", 0.1818, 0.9401, 0.742], ["Sc", 0.5592, 0.3335, 0.8858], ["O", 0.7853, 0.3906, 0.6099], ["O", 0.6328, 0.1209, 0.4673], ["O", 0.779, 0.551, 0.8799], ["Sc", 0.2427, 0.6814, 0.7821], ["O", 0.0392, 0.9072, 0.6219], ["O", 0.9925, 0.6424, 0.9979], ["Sc", 0.8068, 0.4621, 0.2873], ["Sc", 0.19, 0.9058, 0.0026], ["Sc", 0.6677, 0.5145, 0.5937], ["O", 0.6094, 0.6568, 0.6758], ["O", 0.1991, 0.2345, 0.2799], ["O", 0.0621, 0.9386, 0.9005], ["O", 0.1262, 0.1438, 0.7535]]}, "structure_after_r2scan": {"lattice_angstrom": [[11.679, -0.051, 0.086], [-0.051, 11.542, -0.07], [0.086, -0.07, 11.835]], "sites_fractional": [["O", 0.0334, 0.1775, 0.5013], ["Ca", 0.9965, 0.9884, 0.4448], ["O", 0.8723, 0.3374, 0.1812], ["O", 0.7928, 0.8113, 0.0497], ["Ca", 0.4266, 0.1524, 0.0285], ["Ca", 0.8151, 0.6216, 0.0766], ["O", 0.5969, 0.4399, 0.7496], ["Sc", 0.6276, 0.8569, 0.0307], ["Ca", 0.7661, 0.243, 0.0504], ["O", 0.6844, 0.2273, 0.8434], ["O", 0.1607, 0.0027, 0.3478], ["Sc", 0.2751, 0.3789, 0.2339], ["Ca", 0.9219, 0.7878, 0.8894], ["Sc", 0.0192, 0.3351, 0.075], ["O", 0.3666, 0.5455, 0.1627], ["O", 0.6511, 0.4905, 0.2079], ["Ca", 0.6849, 0.8375, 0.634], ["Ca", 0.8284, 0.7216, 0.3928], ["O", 0.1069, 0.4397, 0.1905], ["O", 0.3543, 0.0031, 0.6833], ["O", 0.8061, 0.9051, 0.7857], ["O", 0.8788, 0.1569, 0.7216], ["O", 0.9173, 0.318, 0.9402], ["O", 0.5656, 0.0042, 0.9539], ["O", 0.255, 0.7554, 0.6261], ["Ca", 0.2025, 0.4796, 0.5728], ["Sc", 0.1312, 0.5823, 0.0706], ["Sc", 0.167, 0.0813, 0.1858], ["O", 0.4679, 0.6467, 0.3853], ["O", 0.5164, 0.8073, 0.1409], ["O", 0.2875, 0.839, 0.8672], ["O", 0.0395, 0.162, 0.1037], ["O", 0.0165, 0.7947, 0.4074], ["Ca", 0.4371, 0.6759, 0.5779], ["Sc", 0.7039, 0.052, 0.8579], ["Sc", 0.4381, 0.3872, 0.6656], ["Sc", 0.0322, 0.7289, 0.5857], ["O", 0.8979, 0.5978, 0.2545], ["O", 0.1525, 0.6654, 0.2269], ["O", 0.4041, 0.2959, 0.8407], ["Sc", 0.9206, 0.487, 0.5507], ["O", 0.068, 0.6795, 0.7555], ["Ca", 0.2214, 0.1723, 0.4492], ["Sc", 0.3152, 0.6319, 0.3008], ["O", 0.9417, 0.4157, 0.395], ["O", 0.2919, 0.3131, 0.583], ["O", 0.8164, 0.0674, 0.9882], ["O", 0.0636, 0.5806, 0.4998], ["Sc", 0.5053, 0.418, 0.1285], ["Ca", 0.6931, 0.2019, 0.632], ["O", 0.5189, 0.4573, 0.528], ["Sc", 0.5566, 0.5079, 0.3603], ["Ca", 0.4635, 0.9069, 0.8138], ["Ca", 0.3094, 0.1824, 0.7212], ["O", 0.3019, 0.8033, 0.339], ["O", 0.5633, 0.7527, 0.9073], ["Ca", 0.9008, 0.9679, 0.1276], ["Sc", 0.1385, 0.8303, 0.2908], ["O", 0.0157, 0.4099, 0.6755], ["Ca", 0.979, 0.2379, 0.3173], ["O", 0.386, 0.0787, 0.4554], ["O", 0.2717, 0.0382, 0.0551], ["Sc", 0.4973, 0.0381, 0.5799], ["Sc", 0.6211, 0.5987, 0.8412], ["O", 0.3314, 0.5359, 0.7175], ["O", 0.8665, 0.6581, 0.5822], ["O", 0.4575, 0.3733, 0.296], ["Sc", 0.0616, 0.5437, 0.3271], ["Ca", 0.4829, 0.2469, 0.4393], ["O", 0.3503, 0.3238, 0.0888], ["O", 0.2505, 0.6321, 0.956], ["Ca", 0.4252, 0.6772, 0.0309], ["O", 0.8777, 0.0616, 0.3039], ["O", 0.5174, 0.5023, 0.9639], ["O", 0.5, 0.2254, 0.6314], ["Ca", 0.0016, 0.5162, 0.8514], ["Ca", 0.9916, 0.1266, 0.9086], ["Sc", 0.7419, 0.0114, 0.3957], ["Ca", 0.2987, 0.9044, 0.5006], ["Ca", 0.8087, 0.3674, 0.7967], ["Ca", 0.5113, 0.8306, 0.3304], ["O", 0.5779, 0.2813, 0.0492], ["O", 0.5011, 0.8628, 0.5378], ["O", 0.0938, 0.9099, 0.1456], ["Sc", 0.0222, 0.2346, 0.6561], ["Ca", 0.308, 0.4376, 0.9329], ["O", 0.2365, 0.4964, 0.373], ["O", 0.1221, 0.4324, 0.9696], ["Sc", 0.9003, 0.9888, 0.6789], ["O", 0.6139, 0.0114, 0.7095], ["O", 0.7181, 0.537, 0.4271], ["O", 0.817, 0.9613, 0.5379], ["O", 0.7009, 0.8572, 0.3443], ["Ca", 0.1769, 0.9408, 0.7422], ["Sc", 0.5586, 0.3384, 0.8864], ["O", 0.7834, 0.3886, 0.6098], ["O", 0.6303, 0.1211, 0.4641], ["O", 0.7811, 0.5582, 0.8793], ["Sc", 0.2383, 0.6823, 0.783], ["O", 0.0384, 0.9074, 0.6204], ["O", 0.9917, 0.6407, 0.0031], ["Sc", 0.8083, 0.4594, 0.2888], ["Sc", 0.187, 0.8988, 0.9979], ["Sc", 0.6684, 0.5158, 0.5946], ["O", 0.6086, 0.6606, 0.6758], ["O", 0.196, 0.231, 0.2774], ["O", 0.0571, 0.9365, 0.9033], ["O", 0.1222, 0.1405, 0.7509]]}, "run_times": ["r²SCAN and HSE06 on the channel's crystal in our DFT code (4 atoms): 11 s on 16 vCPUs (Intel Xeon).", "melt and quench of the insulator on the channel with PET-MAD, 10 runs (294 atoms): 735 to 2,307 s each on 16 vCPUs (AMD EPYC, Intel Xeon).", "r²SCAN relaxation of the stack in our DFT code, 10 runs (384 atoms): 409 to 1,208 s each on 16 vCPUs (AMD EPYC, Intel Xeon).", "melt, quench and vibrations of the glass with PET-MAD, on its energy's gradient, 6 runs (108 atoms): 1,648 to 3,803 s each on 4 vCPUs (AMD EPYC, Intel Xeon).", "r²SCAN relaxation of the glass in our DFT code, 6 runs (108 atoms): 116 to 347 s each on 16 vCPUs (AMD EPYC, Intel Xeon).", "levels of the glass in our DFT code, once with HSE06 and twice with dielectric-dependent PBE0, 6 runs (108 atoms): 269 to 684 s each on 16 vCPUs (AMD EPYC, Intel Xeon)."]}